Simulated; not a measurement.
{"material": "amorphous Nb₂O₅", "defect": "interstitial B", "method": "These results are calculated by density functional theory, in the hybrid HSE06 unless a key names another functional. The film is modelled by 6 periodic cells, with no surface, which were chosen from 8 for a low energy and a wide gap. First the learned potential PET-MAD-S 1.6 quenched them from the melt at about 60 K/ps, with springs to keep hot anions from pairing. r²SCAN then aged each by keeping whichever of over 100 local disturbances lowered it, and r²SCAN+rVV10 relaxed it to zero stress. Plain r²SCAN then relaxed its atoms once more. Each site is a random hollow of a cell. The film only relaxes about the defect, and isn't melted or annealed with it, so an impurity that was there during growth may be bonded otherwise. The search can move the defect by a bond or more, and to another place at each charge. Our plane-wave PAW DFT code relaxed each charge at fixed volume and spin, first in r²SCAN (500 eV) from distorted starts and from the neighbouring charges' structures, and then in HSE06 (450 eV) from the best of those, at Γ. Spin–orbit coupling and zero-point motion are left out. Charged cells have Kumagai and Oba's correction, and vertical levels that of Gake et al., both in our own code, with the film's dielectric constants from perturbation theory in r²SCAN, at Γ in one to three of its cells.", "known_error": "In our tests, mostly on vacancies, H and main-group guests in oxides and nitrides, a site's thermodynamic level in HSE06 moved by 0.05 eV in VASP at the same structures (root mean square), by 0.2 in a cell four times as large, and by 0.2 with 60% more starts, which moved a mean of six sites by 0.1. Most hardly moved, and a few by 1 eV or more. Those starts moved HSE06's vertical levels by 0.4 eV, and formation energies in both HSE06 and r²SCAN by 0.2, apart from two sites in Si₃N₄. Where we compared them, HSE06's gaps of such cells lay from about 1.5 eV under measured ones (SiO₂ and AlN) to about 1 over (Nb₂O₅), so whether a level near an edge is in a real film's gap isn't settled.", "check_against_measurements": "In HSE06, eleven vertical levels in amorphous oxides were 0.9 eV from measured absorption, photoemission and detrapping energies (root mean square), which misses our bar of 0.6, though an absorption also has the attraction that these leave out. The error in a change was 1.2 eV, against 2.1 for predicting none. HSE06's thermodynamic levels in two silicate glasses failed against redox potentials in melts: under 80% of pairs were in order, and changes were worse than predicting none. A melt compensates each charge and these cells don't, and the errors follow the defect's charge, by about 1 eV for each unit.", "warnings": ["Some of these results are doubtful; see the notes after them."], "definitions": "A level is the Fermi level at which two relaxed charges are equal in energy, whatever barrier lies between them. A vertical level keeps the atoms of its first charge, and has no attraction between electron and hole. Each method's edges are its own highest filled and lowest empty levels of the same cell with nothing added. They can be tail states, and they and the film's own traps can lie on the miscoordinated atoms that a fast quench leaves. U is the level at which a charge gains an electron less that at which it loses one. It is given only at sites where every carrier is on or beside the defect, and the spin on the B changes in both steps with no bond between anions made or broken, so its mean needn't be the difference of the mean levels. A carrier counts as spread if under about half of it lies in a sphere of 15 atoms' volume. So small a cell can't hold a shallow, hydrogen-like state. A state with no unpaired electron is spin-restricted. Each method has its own state of each charge, which is the lowest that it found, except that one with a spread carrier has to be 0.7 eV lower to count, and one with a carrier trapped elsewhere 0.5 eV. Charges that weren't tried can be lower, as the film itself can trap further carriers. A bond is any contact within 0.45 Å of the covalent radii's sum that no third atom bridges at over 80°. Formation energies have the Fermi level at the method's own valence edge, and exchange atoms with α-rhombohedral B. They leave out what the glass itself gained, where undoing the defect shows a gain. If the B held all the change, its formal valence would be the charge. An atom's spin or share is that in its Voronoi cell.", "charges_tried": ["+3", "+2", "+1"], "site": "5 of 6", "place_angstrom": [10.73, 5.09, 8.16], "the_host_cells_atoms_by_number_of_bonds_in_r2scan": {"Nb": {"4": 1, "5": 11, "6": 17, "7": 1}, "O": {"1": 2, "2": 53, "3": 20}}, "structure_before_relaxing_made_from_the_r2scan_host": {"lattice_angstrom": [[11.765, 0.346, 0.463], [0.338, 11.772, 0.193], [0.458, 0.195, 11.737]], "positions_angstrom": {"Nb1": [0.79, 10.2, 6.24], "Nb2": [12.47, 1.19, 11.89], "Nb3": [1.49, 6.69, 4.78], "Nb4": [5.29, 5.58, -1.07], "Nb5": [4.36, 4.09, 1.73], "Nb6": [7.55, 4.98, 6.65], "Nb7": [2.2, 2.2, 2.09], "Nb8": [11.24, 4.15, 4.34], "Nb9": [8.35, 6.76, 0.3], "Nb10": [4.8, 3.25, 8.21], "Nb11": [9.08, 1.04, 11.5], "Nb12": [4.01, 11.77, 6.88], "Nb13": [5.08, 6.5, 4.51], "Nb14": [8.34, 4.84, 3.07], "Nb15": [8.82, 11.55, 6.56], "Nb16": [6.08, 11.18, 3.95], "Nb17": [5.52, 1.91, 11.16], "Nb18": [8.27, 1.8, 3.25], "Nb19": [3.33, 7.57, 1.54], "Nb20": [2.2, 5.88, 8.24], "Nb21": [0.61, 7.03, 11.44], "Nb22": [7.99, 2.19, 8.16], "Nb23": [2.38, 4.13, 10.76], "Nb24": [0.87, 10.51, 2.73], "Nb25": [4.65, 8.54, 8.69], "Nb26": [7.08, 8.17, 2.81], "Nb27": [10.36, 7.91, 3.52], "Nb28": [7.58, 8.54, 6.24], "Nb29": [1.49, 10.06, 9.87], "Nb30": [3.66, 10.77, 0.98], "O31": [5.0, 7.68, 2.79], "O32": [10.03, 5.67, 3.71], "O33": [2.4, 11.08, 11.59], "O34": [6.15, 8.44, 7.46], "O35": [8.79, 1.87, 9.79], "O36": [7.27, 10.56, 5.39], "O37": [6.18, 8.22, 4.78], "O38": [1.01, 4.97, 4.19], "O39": [5.41, 7.64, 10.11], "O40": [1.24, 6.86, 9.46], "O41": [8.56, 4.01, 7.96], "O42": [12.62, 10.05, 8.58], "O43": [7.14, 1.39, 11.82], "O44": [10.91, 3.61, 5.91], "O45": [2.01, 7.26, 0.27], "O46": [4.13, 2.13, 1.07], "O47": [5.83, 4.9, 9.09], "O48": [11.71, 11.99, 1.97], "O49": [2.35, 9.48, 2.19], "O50": [8.15, 4.3, 5.12], "O51": [5.01, 11.99, 11.35], "O52": [-0.39, 7.15, 4.54], "O53": [7.17, 3.37, 2.74], "O54": [10.77, 10.81, 6.53], "O55": [2.12, 0.3, 1.94], "O56": [8.61, 5.14, 1.19], "O57": [8.76, 0.69, 4.69], "O58": [9.37, 1.28, 7.24], "O59": [3.56, 5.47, 10.35], "O60": [3.63, 4.52, 7.63], "O61": [12.64, 12.24, 10.32], "O62": [10.8, 1.99, 11.67], "O63": [3.57, 7.28, 7.94], "O64": [3.97, 2.9, 10.03], "O65": [6.37, 3.26, 7.07], "O66": [7.06, 0.58, 7.3], "O67": [2.55, 4.09, 1.18], "O68": [3.44, 6.8, 5.23], "O69": [3.22, 9.37, 9.68], "O70": [2.2, 11.53, 6.79], "O71": [5.84, 5.68, 6.0], "O72": [1.29, 6.07, 6.66], "O73": [4.59, 11.41, 5.15], "O74": [4.83, 11.02, 2.43], "O75": [0.92, 5.17, 11.52], "O76": [8.89, 7.62, 2.11], "O77": [12.29, 9.37, 11.46], "O78": [0.57, 2.5, 2.91], "O79": [7.6, 6.19, 10.76], "O80": [6.26, 2.19, 9.37], "O81": [4.62, 9.24, 12.29], "O82": [9.64, 3.17, 3.31], "O83": [1.54, 4.19, 9.13], "O84": [4.03, 1.69, 7.37], "O85": [4.74, 5.02, 3.33], "O86": [11.38, 7.35, 1.97], "O87": [6.39, 1.06, 3.55], "O88": [2.25, 7.05, 3.0], "O89": [1.86, 2.34, 11.74], "O90": [3.43, 2.86, 3.23], "O91": [4.37, 5.96, 0.87], "O92": [8.67, 0.84, 1.8], "O93": [1.03, 11.16, 4.41], "O94": [6.87, 7.86, 0.9], "O95": [7.15, 10.0, 2.79], "O96": [8.67, 8.35, 4.41], "O97": [5.46, 3.9, 0.05], "O98": [7.09, 6.17, 3.48], "O99": [10.44, 7.38, 11.3], "O100": [9.7, 11.16, 11.33], "O101": [4.34, -1.3, 7.75], "O102": [11.19, 9.64, 3.36], "O103": [1.41, 8.65, 5.49], "O104": [8.65, 9.69, 7.24], "O105": [8.22, 6.78, 6.69], "B106": [10.73, 5.09, 8.16]}}, "gap_in_hse06_ev": 4.34, "gap_in_r2scan_ev": 3.25, "levels": [{"charges": "+3/+2", "above_valence_edge_in_hse06_ev": 3.91, "below_conduction_edge_in_hse06_ev": 0.42, "above_valence_edge_in_r2scan_ev": 3.05, "notes_on_hse06": ["Here a carrier lies mainly on the film's atoms beyond the defect's first neighbours at charge +2, in a trap that the film has anyway or that the defect made."]}, {"charges": "+2/+1", "above_valence_edge_in_hse06_ev": 3.99, "below_conduction_edge_in_hse06_ev": 0.35, "above_valence_edge_in_r2scan_ev": 3.1, "notes_on_hse06": ["Here a carrier lies mainly on the film's atoms beyond the defect's first neighbours at charge +2 and +1, in a trap that the film has anyway or that the defect made."]}], "gained_by_the_glass_itself_in_r2scan_ev": 0.04, "states_in_hse06": [{"charge": "+3", "unpaired_electrons": 0, "lowest_of_the_charges_tried_at_fermi_levels": "below 3.91 eV", "formation_energy_in_r2scan_ev": -10.59, "correction_included_in_hse06_ev": 0.34, "bonds_of_the_added_B": "O at 1.34, O at 1.36, O at 1.40 Å", "unpaired_electrons_tried_in_either_method": [0], "starts": {"HSE06": 1, "r²SCAN": 13}, "largest_force_ev_per_angstrom": 0.031, "relaxed_positions_of_atoms_that_moved_over_0.15_angstrom": {"Nb4": [5.23, 5.64, -1.22], "Nb5": [4.37, 4.34, 1.6], "Nb8": [11.3, 4.11, 4.09], "Nb11": [9.18, 1.07, 11.63], "Nb15": [8.98, 11.67, 6.37], "Nb16": [6.01, 11.4, 3.59], "Nb17": [5.59, 2.09, 11.26], "Nb18": [8.18, 1.7, 3.4], "Nb22": [8.03, 2.24, 8.36], "Nb24": [0.73, 10.42, 2.65], "Nb28": [7.53, 8.25, 6.25], "Nb30": [3.57, 10.78, 0.85], "O32": [10.14, 5.6, 3.57], "O33": [2.49, 11.0, 11.43], "O35": [8.96, 1.74, 9.8], "O36": [7.88, 11.93, 4.79], "O37": [6.18, 8.1, 4.9], "O41": [8.6, 4.01, 8.12], "O42": [12.72, 10.18, 8.45], "O43": [7.24, 1.58, 11.81], "O44": [10.98, 3.1, 5.65], "O46": [4.19, 2.33, 1.28], "O47": [5.89, 4.98, 8.96], "O48": [11.64, 11.73, 1.79], "O50": [8.34, 4.44, 5.27], "O51": [5.06, 12.18, 11.54], "O53": [7.17, 3.35, 3.12], "O54": [10.8, 10.95, 6.6], "O55": [1.87, 0.35, 1.59], "O56": [8.41, 5.08, 1.23], "O57": [9.6, 1.28, 4.86], "O58": [9.6, 1.7, 7.06], "O66": [7.49, 0.54, 7.45], "O67": [2.56, 4.13, 1.41], "O68": [3.41, 6.65, 5.2], "O70": [2.36, 11.48, 6.44], "O73": [5.16, 11.49, 5.29], "O74": [4.55, 11.15, 2.5], "O77": [12.27, 9.32, 11.3], "O78": [0.48, 2.78, 2.42], "O80": [6.38, 2.27, 9.45], "O85": [4.66, 4.83, 3.36], "O87": [6.28, 1.17, 2.77], "O89": [1.91, 2.38, 11.51], "O90": [2.89, 2.08, 3.74], "O92": [8.76, 0.92, 1.94], "O93": [0.9, 11.17, 4.28], "O95": [7.03, 9.93, 2.98], "O96": [8.62, 8.16, 4.4], "O100": [9.69, 11.19, 11.55], "O104": [8.41, 9.86, 6.52], "O105": [8.26, 6.71, 6.97], "B106": [10.11, 2.1, 5.87]}}, {"charge": "+2", "unpaired_electrons": 1, "carriers": "some trapped elsewhere in the film", "lowest_of_the_charges_tried_at_fermi_levels": "above 3.91 eV and below 3.99 eV", "formation_energy_in_r2scan_ev": -7.53, "correction_included_in_hse06_ev": 0.3, "bonds_of_the_added_B": "O at 1.34, O at 1.36, O at 1.40 Å", "atoms_with_most_spin": [{"atom": "Nb3", "spin": 0.58, "from_the_added_atom_angstrom": 5.8, "bonds": "O at 1.93, O at 2.00, O at 2.01, O at 2.02, O at 2.03, O at 2.13 Å"}], "other_minima": [{"uncorrected_energy_over_this_in_hse06_ev": 0.08, "unpaired_electrons": 1}], "unpaired_electrons_tried_in_either_method": [1], "starts": {"HSE06": 3, "r²SCAN": 26}, "largest_force_ev_per_angstrom": 0.015, "relaxed_positions_of_atoms_that_moved_over_0.15_angstrom": {"Nb4": [5.24, 5.64, -1.21], "Nb5": [4.37, 4.34, 1.59], "Nb8": [11.32, 4.11, 4.07], "Nb11": [9.19, 1.08, 11.63], "Nb12": [4.15, 11.78, 6.81], "Nb15": [8.97, 11.67, 6.36], "Nb16": [6.0, 11.4, 3.59], "Nb17": [5.6, 2.09, 11.26], "Nb18": [8.17, 1.7, 3.38], "Nb19": [3.19, 7.64, 1.56], "Nb22": [8.03, 2.25, 8.36], "Nb24": [0.73, 10.41, 2.66], "Nb28": [7.52, 8.24, 6.23], "Nb30": [3.58, 10.77, 0.84], "O32": [10.13, 5.58, 3.56], "O33": [2.5, 11.0, 11.41], "O35": [8.98, 1.77, 9.8], "O36": [7.86, 11.94, 4.78], "O37": [6.17, 8.11, 4.88], "O38": [0.89, 4.83, 4.2], "O41": [8.59, 4.02, 8.11], "O42": [12.67, 10.21, 8.47], "O43": [7.26, 1.59, 11.8], "O44": [10.98, 3.09, 5.65], "O46": [4.19, 2.32, 1.27], "O47": [5.88, 4.98, 8.97], "O48": [11.63, 11.69, 1.78], "O50": [8.34, 4.43, 5.26], "O51": [5.09, 12.17, 11.53], "O53": [7.14, 3.35, 3.11], "O54": [10.77, 10.96, 6.58], "O55": [1.85, 0.34, 1.58], "O56": [8.41, 5.06, 1.2], "O57": [9.58, 1.28, 4.85], "O58": [9.59, 1.7, 7.05], "O62": [10.92, 2.0, 11.78], "O66": [7.49, 0.54, 7.47], "O67": [2.56, 4.11, 1.4], "O70": [2.38, 11.46, 6.47], "O73": [5.16, 11.48, 5.29], "O74": [4.54, 11.14, 2.51], "O77": [12.25, 9.34, 11.31], "O78": [0.47, 2.73, 2.4], "O80": [6.39, 2.27, 9.45], "O85": [4.66, 4.83, 3.35], "O87": [6.27, 1.16, 2.76], "O89": [1.92, 2.36, 11.51], "O90": [2.89, 2.07, 3.73], "O92": [8.74, 0.89, 1.93], "O93": [0.91, 11.2, 4.28], "O95": [7.03, 9.93, 2.97], "O96": [8.62, 8.16, 4.39], "O100": [9.71, 11.21, 11.53], "O102": [11.07, 9.58, 3.45], "O104": [8.38, 9.87, 6.52], "O105": [8.27, 6.71, 6.95], "B106": [10.1, 2.1, 5.86]}}, {"charge": "+1", "unpaired_electrons": 2, "carriers": "some trapped elsewhere in the film", "lowest_of_the_charges_tried_at_fermi_levels": "above 3.99 eV", "formation_energy_in_r2scan_ev": -4.43, "correction_included_in_hse06_ev": 0.22, "bonds_of_the_added_B": "O at 1.34, O at 1.36, O at 1.40 Å", "atoms_with_most_spin": [{"atom": "Nb4", "spin": 0.62, "from_the_added_atom_angstrom": 7.4, "bonds": "O at 1.82, O at 1.98, O at 1.99, O at 2.15, O at 2.17, O at 2.24 Å"}, {"atom": "Nb3", "spin": 0.58, "from_the_added_atom_angstrom": 5.8, "bonds": "O at 1.92, O at 2.00, O at 2.01, O at 2.02, O at 2.04, O at 2.13 Å"}, {"atom": "Nb9", "spin": 0.12, "from_the_added_atom_angstrom": 7.5, "bonds": "O at 1.82, O at 1.87, O at 1.91, O at 1.93, O at 2.11 Å"}], "other_minima": [{"uncorrected_energy_over_this_in_hse06_ev": 0.02, "unpaired_electrons": 0}, {"uncorrected_energy_over_this_in_hse06_ev": 0.08, "unpaired_electrons": 2}, {"uncorrected_energy_over_this_in_hse06_ev": 0.13, "unpaired_electrons": 0}], "unpaired_electrons_tried_in_either_method": [0, 2], "starts": {"HSE06": 7, "r²SCAN": 30}, "largest_force_ev_per_angstrom": 0.027, "relaxed_positions_of_atoms_that_moved_over_0.15_angstrom": {"Nb4": [5.22, 5.65, -1.25], "Nb5": [4.37, 4.33, 1.56], "Nb8": [11.32, 4.1, 4.07], "Nb11": [9.19, 1.06, 11.64], "Nb12": [4.17, 11.78, 6.85], "Nb15": [8.97, 11.66, 6.37], "Nb16": [5.99, 11.38, 3.61], "Nb17": [5.61, 2.11, 11.28], "Nb18": [8.16, 1.7, 3.39], "Nb19": [3.18, 7.63, 1.55], "Nb22": [8.02, 2.24, 8.36], "Nb24": [0.73, 10.42, 2.68], "Nb28": [7.54, 8.23, 6.22], "Nb30": [3.57, 10.78, 0.85], "O32": [10.13, 5.58, 3.57], "O33": [2.48, 11.0, 11.43], "O35": [8.98, 1.75, 9.8], "O36": [7.86, 11.93, 4.8], "O37": [6.18, 8.09, 4.87], "O38": [0.9, 4.82, 4.21], "O41": [8.6, 4.0, 8.11], "O42": [12.61, 10.2, 8.48], "O43": [7.26, 1.56, 11.81], "O44": [10.99, 3.07, 5.65], "O46": [4.18, 2.31, 1.3], "O47": [5.9, 4.97, 8.91], "O48": [11.63, 11.7, 1.8], "O50": [8.33, 4.42, 5.27], "O51": [5.07, 12.19, 11.56], "O53": [7.14, 3.33, 3.12], "O55": [1.85, 0.34, 1.6], "O56": [8.42, 5.07, 1.23], "O57": [9.58, 1.27, 4.85], "O58": [9.59, 1.69, 7.05], "O66": [7.5, 0.52, 7.48], "O67": [2.56, 4.11, 1.35], "O69": [3.13, 9.36, 9.53], "O70": [2.4, 11.43, 6.53], "O73": [5.16, 11.47, 5.32], "O74": [4.53, 11.13, 2.53], "O78": [0.46, 2.75, 2.37], "O80": [6.4, 2.26, 9.46], "O85": [4.66, 4.82, 3.33], "O87": [6.26, 1.15, 2.77], "O89": [1.91, 2.35, 11.5], "O90": [2.85, 2.09, 3.74], "O92": [8.73, 0.89, 1.94], "O93": [0.94, 11.2, 4.3], "O95": [7.03, 9.93, 2.99], "O96": [8.62, 8.15, 4.41], "O100": [9.72, 11.19, 11.53], "O102": [11.07, 9.6, 3.46], "O104": [8.39, 9.86, 6.53], "O105": [8.26, 6.69, 6.97], "B106": [10.11, 2.09, 5.86]}}], "notes_on_the_results": {"warnings": ["A later check found that this learned potential's quench tends to leave Nb₂O₅ too open. We haven't tested how that affects the defects."]}}